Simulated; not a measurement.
{"material": "amorphous SiO₂/largely crystalline HfO₂ with an oxide layer of Eu", "family": "dipole layers between amorphous silica and largely crystalline hafnia", "design": {"dopant": "Eu", "codopant": null, "share": 50}, "added_cations_1e14_per_cm2": {"Eu": 7.26}, "method": "Learned potentials made this structure. NEP89 quenched the two films, and PET-MAD relaxed them, and then, with every mass set to 25 u, melted the middle of the stack at 5000 K, held it at 3200 K for 4.5 ps, cooled it to 1400 K in 9 ps and then to 100 K, and relaxed it. r²SCAN in VASP at 420 eV (PAW, Γ point, dipole correction) then relaxed it for up to 12 steps, towards 0.12 eV/Å. Atoms tagged 0 stayed where the potentials put them, and those tagged 2 moved as one body. A threshold shift is the vacuum step of a blank, which is the same stack with a layer of HfO₂, less this stack's. The learned potential is poor for open 4f shells, so it melted Y in place of Eu, and only the DFT relaxation tells the two apart. There Eu is trivalent, with its 4f electrons held in the core, so their levels are left out of the gap. Our DFT code has no PAW file of Eu, Gd or Yb with 4f in the core, so VASP calculated these cells. The undoped ones are our DFT code's.", "check_against_measurements": "This method missed its check: for six elements, differences between mean shifts were 0.32 V off, where 0.25 was allowed and predicting no change gives 0.44. That supports a large change's direction, and not its size. The other quantities are unchecked. No measured shift was compared for Eu.", "limits": "There is no silicon channel, gate metal or fixed charge, and the layer was put at the interface by hand. The potentials have no explicit long-range electrostatics. PET-MAD's energies favour large dipoles more than r²SCAN's do, so it probably exaggerates differences between layers. The slab's free faces can set its gap. The melt's height is fixed by an assumed volume for each oxide, which the added thickness mostly repeats.", "note": "This is one small glass. Its step scatters from glass to glass by 0.6 to 1.2 V, depending on the layer, so only the mean of many is a prediction. A state's shares are of its weight inside VASP's PAW spheres, and another division would give other shares.", "zero_of_the_shifts": "The blank only adds HfO₂ to HfO₂, which should shift nothing, yet its vacuum step lies 0.26 ± 0.05 V from that of the stack with no layer, for an unknown cause. So the zero of these shifts is unsure by about that much, and those from the blank were mostly more negative than the measured ones.", "threshold_shift_of_all_cells_V": {"mean": -0.406, "standard_error": 0.071, "cells": 128, "mean_from_the_stack_with_no_layer": -0.141}, "r2SCAN": {"vacuum_step_hafnia_less_silica_eV": -0.983, "slab_gap_eV": 4.351, "highest_filled_state_shares": {"O": 0.93, "Si": 0.0, "Hf": 0.06, "Eu": 0.01}, "lowest_empty_state_shares": {"O": 0.15, "Si": 0.0, "Hf": 0.85, "Eu": 0.0}, "threshold_shift_V": -0.293, "largest_force_left_eV_per_angstrom": 0.09, "dopants": {"Eu": {"effective_coordination_number": 5.2, "oxygen_bond_angstrom": 2.31, "share_of_its_oxygens_on_Si": 0.45, "share_of_its_oxygens_on_Hf": 0.58}}, "Si_O_Si_bridges": 41, "oxygens_on_one_Si": 13, "O_O_bonds": 0}, "structure_from_the_learned_potentials": {"cell_angstrom": [10.5, 10.5, 29.0], "elements": "O O O O O O Si O Si Si Si O O O O O Si Si Si O O O O O O Si Si Si O O O Si O O O O Si O O O O Si O O O O Si Si O O Si Si O O Si O O O O O Si Si Si Si O O O Si O O O Si O O Hf O O Hf Hf Hf O O O Hf O O O O Hf O O O Hf O O Hf O O O O Hf O Hf O O Hf O O O O O O Hf Hf Hf O Hf Hf O O O Hf Hf O Hf O O O Hf O Hf O O O O O O O O Hf Hf O O Hf O O Eu O O O Eu Eu O Eu Eu O Eu O O Eu O Eu O O", "tags": "01000110010010111010110110011101111010000110111101110000110000011010101022221112112112212212212122211122122221112211111112221112121121212122221111111111111111111111", "positions_angstrom": [[2.609, 7.785, 8.068], [5.792, 7.216, 11.764], [5.663, 5.964, 8.285], [4.306, 8.141, 6.12], [8.296, 1.01, 5.957], [8.161, 8.481, 11.603], [9.815, 1.935, 11.589], [8.242, 5.737, 7.28], [5.286, 4.387, 8.219], [5.095, 3.532, 13.557], [10.488, 8.053, 6.234], [6.395, 3.799, 7.21], [6.164, 4.541, 14.274], [2.153, 3.563, 5.5], [5.268, 3.714, 9.699], [1.168, 9.774, 9.377], [9.054, 4.948, 12.575], [8.825, 5.439, 5.794], [1.254, 8.179, 8.901], [3.838, 4.085, 7.557], [4.968, 1.142, 10.09], [0.627, 8.316, 12.755], [0.274, 1.742, 5.79], [3.933, 4.57, 13.217], [6.599, 10.356, 12.611], [6.728, 1.001, 6.287], [0.624, 3.317, 6.034], [3.288, 1.876, 15.655], [7.616, 6.942, 9.598], [10.41, 1.976, 9.975], [6.477, 1.127, 7.915], [5.794, 0.222, 9.069], [8.735, 4.902, 14.183], [6.968, 10.037, 9.944], [5.659, 2.797, 12.209], [6.797, 8.0, 7.304], [1.092, 3.187, 9.046], [1.538, 8.068, 5.716], [9.853, 0.628, 7.984], [2.889, 5.972, 6.045], [6.051, 10.086, 5.863], [0.98, 7.073, 11.814], [1.811, 1.749, 8.622], [4.785, 4.361, 5.14], [2.964, 2.851, 16.884], [1.314, 4.244, 10.153], [4.749, 2.594, 10.8], [0.598, 0.728, 9.001], [9.567, 6.902, 5.496], [9.237, 3.433, 11.947], [7.613, 10.02, 11.446], [7.29, 7.136, 11.193], [9.976, 4.324, 5.464], [4.895, 9.647, 8.184], [7.15, 6.618, 8.097], [6.222, 2.207, 5.303], [2.374, 6.44, 12.363], [1.022, 7.327, 10.232], [7.487, 4.775, 5.031], [0.604, 3.731, 7.588], [3.409, 4.463, 6.023], [5.507, 8.925, 6.866], [6.265, 3.812, 5.589], [7.468, 4.731, 15.279], [1.244, 4.483, 14.37], [0.049, 7.833, 7.886], [7.908, 5.766, 11.846], [2.859, 7.511, 6.484], [7.592, 3.33, 16.086], [9.984, 9.557, 5.885], [8.818, 0.667, 11.513], [9.77, 0.587, 6.377], [8.93, 3.634, 21.955], [1.938, 8.884, 21.962], [7.181, 10.298, 22.44], [3.681, 1.238, 23.969], [3.538, 2.348, 19.689], [4.068, 0.774, 18.447], [1.99, 3.683, 19.862], [5.432, 2.385, 23.543], [3.804, 10.148, 20.22], [5.443, 4.779, 18.288], [3.686, 8.93, 23.92], [10.437, 0.734, 18.515], [1.91, 0.131, 18.411], [1.934, 6.163, 22.152], [7.184, 6.489, 23.965], [0.424, 7.69, 19.517], [7.182, 5.048, 22.439], [1.933, 3.635, 21.958], [0.43, 2.437, 19.534], [5.436, 3.632, 21.956], [3.682, 10.297, 22.444], [8.942, 4.705, 18.349], [8.932, 8.882, 21.959], [7.168, 5.924, 18.525], [0.184, 6.489, 23.967], [5.431, 0.911, 22.155], [7.183, 1.24, 23.965], [3.887, 0.471, 16.309], [10.448, 6.098, 18.379], [0.18, 4.881, 20.324], [8.932, 2.386, 23.54], [3.684, 3.68, 23.914], [5.344, 8.566, 15.302], [1.935, 7.634, 23.545], [1.933, 0.912, 22.154], [0.182, 1.24, 23.967], [3.685, 6.487, 23.965], [3.714, 4.819, 20.287], [7.18, 4.459, 20.223], [0.215, 5.849, 16.464], [0.183, 10.299, 22.443], [3.683, 5.048, 22.439], [8.835, 8.734, 19.79], [5.447, 9.807, 18.216], [5.31, 3.477, 19.747], [3.202, 8.794, 15.87], [7.192, 7.299, 20.116], [8.88, 9.943, 18.116], [1.296, 8.954, 15.35], [5.434, 7.635, 23.541], [1.933, 2.385, 23.542], [0.182, 8.93, 23.918], [5.526, 8.605, 19.871], [5.695, 7.333, 18.11], [8.446, 1.836, 19.117], [8.933, 0.909, 22.152], [2.092, 8.894, 19.654], [5.431, 8.883, 21.956], [7.732, 1.701, 17.184], [8.713, 7.329, 18.156], [5.434, 6.16, 22.15], [5.792, 2.006, 18.384], [7.18, 8.931, 23.915], [3.431, 9.728, 13.886], [7.183, 3.682, 23.917], [1.783, 4.936, 18.295], [0.18, 3.682, 23.914], [0.183, 5.05, 22.44], [8.934, 7.635, 23.544], [8.934, 6.162, 22.153], [0.052, 10.09, 20.283], [9.093, 3.482, 19.916], [7.046, 0.287, 15.985], [0.592, 1.669, 12.49], [1.934, 3.986, 12.33], [9.858, 1.839, 16.871], [2.718, 8.172, 17.764], [3.128, 6.905, 15.214], [1.396, 10.31, 13.624], [6.898, 8.708, 16.803], [7.291, 5.978, 16.282], [3.718, 6.218, 18.339], [5.477, 0.055, 14.322], [3.25, 2.662, 11.286], [0.871, 3.539, 16.171], [10.456, 5.805, 12.311], [4.568, 2.319, 14.606], [0.994, 6.696, 14.678], [7.195, 9.865, 20.358], [4.382, 6.748, 13.342], [1.915, 1.673, 14.864], [3.688, 7.595, 20.032]]}, "structure_after_r2SCAN": {"cell_angstrom": [10.5, 10.5, 29.0], "elements": "O O O O O O Si O Si Si Si O O O O O Si Si Si O O O O O O Si Si Si O O O Si O O O O Si O O O O Si O O O O Si Si O O Si Si O O Si O O O O O Si Si Si Si O O O Si O O O Si O O Hf O O Hf Hf Hf O O O Hf O O O O Hf O O O Hf O O Hf O O O O Hf O Hf O O Hf O O O O O O Hf Hf Hf O Hf Hf O O O Hf Hf O Hf O O O Hf O Hf O O O O O O O O Hf Hf O O Hf O O Eu O O O Eu Eu O Eu Eu O Eu O O Eu O Eu O O", "tags": "01000110010010111010110110011101111010000110111101110000110000011010101022221112112112212212212122211122122221112211111112221112121121212122221111111111111111111111", "positions_angstrom": [[2.609, 7.785, 8.068], [6.08, 7.346, 11.673], [5.663, 5.964, 8.285], [4.306, 8.141, 6.12], [8.296, 1.01, 5.957], [8.51, 8.46, 11.418], [9.998, 1.929, 11.462], [8.242, 5.737, 7.28], [5.286, 4.387, 8.219], [5.415, 3.555, 13.468], [10.488, 8.053, 6.234], [6.395, 3.799, 7.21], [6.542, 4.426, 14.233], [2.153, 3.563, 5.5], [5.287, 3.658, 9.675], [1.195, 9.778, 9.346], [9.286, 4.888, 12.473], [8.825, 5.439, 5.794], [1.262, 8.182, 8.886], [3.838, 4.085, 7.557], [5.192, 1.045, 10.157], [0.748, 8.239, 12.729], [0.274, 1.742, 5.79], [4.292, 4.637, 13.116], [6.941, 10.337, 12.414], [6.728, 1.001, 6.287], [0.624, 3.317, 6.034], [3.645, 1.825, 15.523], [7.753, 6.865, 9.546], [10.642, 2.047, 9.876], [6.477, 1.127, 7.915], [5.898, 0.145, 9.051], [9.094, 4.778, 14.089], [7.143, 9.904, 9.772], [5.979, 2.804, 12.122], [6.797, 8.0, 7.304], [1.28, 3.159, 8.957], [1.538, 8.068, 5.716], [9.853, 0.628, 7.984], [2.889, 5.972, 6.045], [6.051, 10.086, 5.863], [1.138, 7.023, 11.765], [1.914, 1.698, 8.426], [4.785, 4.361, 5.14], [3.328, 2.718, 16.811], [1.74, 4.179, 10.026], [4.965, 2.508, 10.82], [0.681, 0.732, 8.9], [9.567, 6.902, 5.496], [9.364, 3.402, 11.78], [7.9, 9.968, 11.223], [7.56, 7.142, 11.13], [9.976, 4.324, 5.464], [4.895, 9.647, 8.184], [7.15, 6.618, 8.097], [6.222, 2.207, 5.303], [2.573, 6.461, 12.28], [1.089, 7.307, 10.198], [7.487, 4.775, 5.031], [0.604, 3.731, 7.588], [3.409, 4.463, 6.023], [5.507, 8.925, 6.866], [6.265, 3.812, 5.589], [7.856, 4.595, 15.196], [1.565, 4.423, 14.323], [0.049, 7.833, 7.886], [8.146, 5.797, 11.846], [2.859, 7.511, 6.484], [8.023, 3.207, 16.013], [9.984, 9.557, 5.885], [9.072, 0.633, 11.198], [9.77, 0.587, 6.377], [9.4, 3.474, 21.71], [2.408, 8.725, 21.716], [7.651, 10.138, 22.195], [4.151, 1.079, 23.724], [4.018, 2.194, 19.504], [4.498, 0.638, 18.26], [2.475, 3.514, 19.625], [5.902, 2.226, 23.298], [4.259, 10.006, 20.01], [5.946, 4.612, 18.063], [4.156, 8.77, 23.675], [10.875, 0.56, 18.264], [2.366, 0.001, 18.211], [2.404, 6.003, 21.907], [7.654, 6.329, 23.719], [0.88, 7.564, 19.418], [7.652, 4.888, 22.194], [2.403, 3.475, 21.712], [0.902, 2.338, 19.135], [5.906, 3.472, 21.711], [4.152, 10.138, 22.198], [9.41, 4.551, 18.165], [9.402, 8.723, 21.713], [7.636, 5.779, 18.364], [0.654, 6.329, 23.721], [5.901, 0.751, 21.909], [7.653, 1.08, 23.72], [4.247, 0.379, 16.104], [10.899, 5.969, 18.321], [0.648, 4.698, 20.118], [9.402, 2.226, 23.295], [4.154, 3.52, 23.669], [5.659, 8.438, 15.08], [2.405, 7.474, 23.299], [2.403, 0.752, 21.908], [0.652, 1.08, 23.722], [4.155, 6.327, 23.72], [4.176, 4.656, 20.035], [7.652, 4.295, 20.003], [0.541, 5.771, 16.404], [0.653, 10.14, 22.198], [4.153, 4.888, 22.193], [9.268, 8.606, 19.581], [5.824, 9.644, 17.969], [5.778, 3.336, 19.527], [3.518, 8.751, 15.778], [7.617, 7.154, 19.935], [9.306, 9.78, 17.878], [1.635, 8.983, 15.293], [5.904, 7.475, 23.295], [2.403, 2.226, 23.297], [0.652, 8.771, 23.673], [5.96, 8.451, 19.639], [6.17, 7.19, 17.921], [8.918, 1.662, 18.906], [9.403, 0.75, 21.907], [2.542, 8.757, 19.466], [5.901, 8.723, 21.71], [8.146, 1.508, 17.002], [9.194, 7.166, 18.054], [5.904, 6.0, 21.905], [6.242, 1.839, 18.191], [7.65, 8.771, 23.67], [3.733, 9.418, 13.649], [7.653, 3.522, 23.671], [2.196, 4.804, 18.1], [0.65, 3.522, 23.668], [0.653, 4.89, 22.194], [9.404, 7.475, 23.298], [9.404, 6.002, 21.907], [0.483, 9.983, 20.044], [9.565, 3.305, 19.685], [7.417, 0.168, 15.752], [0.733, 1.654, 12.408], [2.237, 3.959, 12.282], [10.228, 1.596, 16.623], [3.074, 8.059, 17.608], [3.43, 6.834, 15.233], [1.685, 10.258, 13.459], [7.344, 8.513, 16.526], [7.741, 5.887, 16.152], [4.157, 6.062, 18.007], [5.78, 0.008, 14.133], [3.519, 2.421, 11.46], [1.15, 3.46, 16.151], [10.705, 5.684, 12.189], [4.893, 2.32, 14.496], [1.277, 6.644, 14.619], [7.637, 9.725, 20.115], [4.618, 6.963, 13.236], [2.306, 1.61, 14.685], [4.141, 7.454, 19.784]]}, "run_times": ["melt and quench of 2 cells with the learned potential PET-MAD, 64 runs (164 atoms): 2,331 to 5,099 s each on 4 vCPUs (AMD EPYC, Intel Xeon).", "r²SCAN relaxation in VASP, 128 runs (164 atoms): 930 to 4,250 s each on 16 vCPUs (AMD EPYC, Intel Xeon).", "HSE06 single point in VASP, 4 runs (164 atoms): 1,273 to 1,551 s each on 16 vCPUs (AMD EPYC)."]}